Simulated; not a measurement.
{"formula": "Tl2CuCrBr6", "space_group": "Fm-3m", "property": "orbital make-up of the electronic states", "method": {"name": "r²SCAN+U+rVV10 (U = 1 eV on Cr), with Löwdin's projections of the states", "program": "our DFT code", "known_error": "In our tests on eleven compounds of Cr to Ni, VASP's U, which acts on other orbitals than our DFT code's, gave the d states 1 to 9 points more of the valence edge, in one made the lowest empty state another band's, and moved the d states' centre up by up to 0.4 eV and the anion's p down by up to 0.6 in the five where those were compared, while another choice of orbitals often changes a share by 10 to 60% of itself."}, "notes": ["Our DFT code projects the states on free atoms' orbitals, made orthogonal by Löwdin's method, and our own script averages over energy, so counts and shares are approximate.", "A shell's centre is the mean energy of the middle 80% of its filled states, over all its element's atoms, and its marks are the means around their 10% and 90% points. Its count includes its share of the bonds, so a formally empty shell has one too.", "Energies are from the valence-band top, and states are counted down to −12 eV, or −17 for Tl 6s, Tl 6p, Cr 3d and Br 4p. A shell may have gaps between its marks, so its centre is a mean and needn't be a level. Weight in a distant band can pull a mark far out, and the centre too.", "The U lowers the filled states of the shell that it acts on and raises the empty ones, so these figures depend on its size.", "The shares of the highest filled and the lowest empty state are means over any states that are degenerate with them. Those within 0.3 eV can differ, since a flatter band nearby can outweigh that state.", "The rest of the states lies in shells that aren't named, such as most elements' outer s, or in no orbital, as between the atoms. Most metals' empty p shells aren't projected on, so their neighbours' counts and shares take in part of that weight.", "These states are calculated without spin–orbit coupling, which would split Br 4p and Tl 6p.", "The remaining notes are on the crystal's structure and ground state.", "r²SCAN binds monovalent Cu in halides too weakly against divalent Cu and the metal, by 0.3 to 0.5 eV for each Cu atom in our tests against measurement. So it makes the real CuCl, CuBr and CuI unstable, and halides with less Cu too stable.", "In our tests on five chlorides and bromides, the gap in r²SCAN with a U was up to 1.5 eV too narrow.", "r²SCAN+U+rVV10 can choose the wrong magnetic order, or give one to a crystal that really has none."], "caution": "The crystal's structure or ground state is in some doubt; see the notes after the results.", "values": {"filled_shells": {"Tl 6s": {"electrons_per_atom": 2.0, "centre_eV": -4.13, "lower_mark_eV": -5.3, "upper_mark_eV": -1.6}, "Tl 6p": {"electrons_per_atom": 0.8, "centre_eV": null, "lower_mark_eV": null, "upper_mark_eV": -1.4}, "Cu 3d": {"electrons_per_atom": 9.7, "centre_eV": -1.1, "lower_mark_eV": -3.0, "upper_mark_eV": -0.3}, "Cr 3d": {"electrons_per_atom": 4.6, "centre_eV": -2.69, "lower_mark_eV": -4.6, "upper_mark_eV": -0.9}, "Br 4p": {"electrons_per_atom": 5.4, "centre_eV": -2.57, "lower_mark_eV": -4.7, "upper_mark_eV": -1.0}}, "shares_within_0.3_eV_of_the_valence_band_top_percent": {"Cu 3d": 60, "Br 4p": 32, "Cr 3d": 4, "Tl 6p": 1, "the rest": 3}, "shares_within_0.3_eV_of_the_conduction_band_bottom_percent": {"Cr 3d": 52, "Br 4p": 26, "Cu 3d": 8, "the rest": 14}, "shares_of_the_highest_filled_state_percent": {"Cu 3d": 62, "Br 4p": 36, "Tl 6p": 1, "the rest": 2}, "shares_of_the_lowest_empty_state_percent": {"Cr 3d": 54, "Br 4p": 17, "Cu 3d": 10, "the rest": 19}}, "structure": {"cell": {"a": 10.228}, "sites": [["Tl", "8c", 0.25, 0.25, 0.25], ["Cu", "4a", 0, 0, 0], ["Cr", "4b", 0.5, 0.5, 0.5], ["Br", "24e", 0.2526, 0, 0]], "relaxed_in": "r²SCAN+U+rVV10 (U = 1 eV on Cr)", "starting_structure": "a calculated one from the Open Quantum Materials Database"}, "ground_state": {"method": "r²SCAN+U+rVV10", "program": "our DFT code", "energy_above_hull_meV_per_atom": 39, "magnetic_order": "antiferromagnetic"}, "notes_on_the_results": {"notes": ["Part of Tl 6p lies far down, among the s bands, which pull its lower mark down to −15.1 eV, and can pull its centre too, which comes out at −4.91 eV, so neither is given as a value.", "The remaining notes are on the crystal's structure and ground state.", "In its magnetic order, a distortion strains the crystal by up to 0.5% and shifts atoms by up to 0.02 Å, which is averaged out in the structure that is given."]}, "run_times": {"this_property": ["Our DFT code, r²SCAN+U+rVV10 single point with density of states (20 atoms, 48 k-points, 384-point k-mesh for the density of states, spin-polarised): 1.7 min on 16 vCPUs (Intel Xeon)."]}}